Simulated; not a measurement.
{"formula": "Ca3Pd2Sb4", "space_group": "C2/m", "property": "optical response and colour of a metal", "method": {"name": "r²SCAN+rVV10", "program": "dft", "known_error": "In our tests on 21 metals, its reflectance near 633 nm missed the measured one by 4 percentage points in the median, but by 19 to 28 in copper, TiN and AuAl₂, and in an earlier test by 38 in VN."}, "notes": ["The spectrum is that of independent particles, without local fields or spin–orbit coupling. The free electrons' damping isn't calculated, but taken as 0.1 eV. The transitions between bands are smeared by 0.1 eV, and their lifetimes, which would smooth peaks and dips, are left out.", "A reflectance is a flat surface's at normal incidence, and the colour is that of its mirror reflection in daylight. They and ε are means over polarisations. The film is free-standing and has that mean ε, and the sunlight is AM1.5G. The sphere is far smaller than the wavelength, and a value for a range is a mean over photon energy.", "The lowest plasmon is taken as the first energy at which ε₁ rises through zero with an ε₂ under 2, or under 5 if that zero is sharp. The strongest peak of energy loss can lie far higher. Over 8 eV ε₁ often grazes zero, so the plasmon can be many eV wide, and another zero could have counted. Its energy hasn't been tested against measurement."], "values": {"unscreened_plasma_energy_of_free_electrons_eV": 2.9, "least_unscreened_plasma_energy_over_polarisations_eV": 1.92, "polarisation_of_plasmon_and_onset": "in the direction in which the crystal conducts best", "lowest_plasmon_eV": 13.86, "interband_onset_eV": null, "reflectance_percent": {"450 nm": 44, "550 nm": 43, "633 nm": 50, "650 nm": 51}, "permittivity_at_633_nm": {"ε1": -2.0, "ε2": 17}, "interband_ε2": {"0.5 eV": 26, "0.75 eV": 21, "1 eV": 20, "1.25 eV": 19, "1.5 eV": 16, "2 eV": 15, "3 eV": 11, "5 eV": 7.7}, "plasmonic_quality_−ε1/ε2_at_633_nm": 0.12, "colour_CIELAB": {"L*": 73, "a*": 5, "b*": 1, "C*": 5}, "sunlight_absorbed_by_an_opaque_piece_percent": 52, "daylight_through_a_10_nm_film_percent": 35, "width_of_hyperbolic_range_eV": 0.0, "absorption_of_a_small_sphere_in_water_um2_per_um3": {"400 to 700 nm": 16, "700 to 1350 nm": 5.7}, "mean_interband_ε2_from_800_to_2500_nm": 20}, "structure": {"cell": {"a": 11.668, "b": 4.561, "c": 8.69, "beta": 104.56}, "sites": [["Ca", "2a", 0, 0, 0], ["Ca", "4i", 0.376, 0, 0.3055], ["Pd", "4i", 0.2952, 0, 0.6063], ["Sb", "4i", 0.0807, 0, 0.3868], ["Sb", "4i", 0.297, 0, 0.9164]], "relaxed_in": "r²SCAN+rVV10", "starting_structure": "a calculated one from the Alexandria database"}, "ground_state": {"method": "r²SCAN+rVV10", "program": "dft", "energy_above_hull_meV_per_atom": 55, "magnetic_order": "none"}, "notes_on_the_results": {"notes": ["The free electrons' plasma energy is 2.90 eV (3.4 at 35° from a, 3.2 along b and 1.9 at 50° from c). The plasmon is given for light polarised in the direction in which the crystal conducts best. That polarisation's ε₁ first rises through zero at 0.80 eV, but with an ε₂ of 22 that is too damped to count as a plasmon. The lowest zero that is sharp, or has little loss, is the plasmon at 13.86 eV.", "Up to 8 eV, the mean ε₂ of the transitions between bands has a local peak of 22 at 1.8 eV. For light polarised in the direction in which the crystal conducts best, the ε₂ of the transitions between bands is already over 1 at 0.3 eV, the lowest energy that is looked at, so no onset is given. A clear window, in which it stays under 1 just above the plasmon, is looked for only where the plasmon lies under 5 eV.", "At 633 nm, by axis, ε is −13 + 29i at 26° from c, −0.60 + 11i along b and 7.6 + 10i at 41° from a. Depending on the polarisation, the reflectance runs from 37 to 68%, a contrast of 32 points by the unrounded values.", "The absorption of a small sphere of it in water has no strong, clear peak between 0.5 and 5 eV, but rises to 65 μm² per μm³ by 5 eV. The sphere's plasmon needs ε₁ near −3.5 and a small ε₂.", "From 1.14 eV to 4.98 eV, ε₁ is negative for one polarisation and positive for another, and that is the widest of several such stretches. But to count as hyperbolic it has to be larger in size than ε₂ in both, and no such range is 0.05 eV wide. Within that stretch it comes nearest at 2.04 eV, where ε is −11 + 22i at 25° from c and 7.2 + 10i at 40° from a."]}, "run_times": {"this_property": ["r²SCAN+rVV10 single point with independent-particle optics (9 atoms, 288 k-points, 144-point k-mesh for the optics, 152 bands, k·p interpolation between the k-points): 35 s on 16 vCPUs (AMD EPYC)."]}}